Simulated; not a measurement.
{"formula": "LiCa2CoH6", "space_group": "Fm-3m", "property": "band gap", "method": {"name": "HSE06, without phonons or spin–orbit coupling", "program": "dft", "known_error": "In our tests on 44 magnetic insulators of 3d metals, HSE06 missed the measured gap, mostly an edge of absorption, by 0.7 eV on average, and was usually too wide."}, "notes": ["Whether the gap is direct is judged in the zone of the magnetic cell, which is 4 times as large as the crystal's primitive cell and folds its bands.", "HSE06 can open a false gap in a magnetic chalcogenide, pnictide or intermetallic compound of V, Cr, Fe, Co or Ni that is really a metal, or make a real gap far too wide: in one of our tests three times the measured one.", "The remaining notes are on the crystal's structure and ground state.", "r²SCAN can choose the wrong magnetic order, or give one to a crystal that really has none."], "structure": {"cell": {"a": 7.151}, "sites": [["Li", "4a", 0, 0, 0], ["Ca", "8c", 0.25, 0.25, 0.25], ["Co", "4b", 0.5, 0.5, 0.5], ["H", "24e", 0.2607, 0, 0]], "relaxed_in": "r²SCAN", "starting_structure": "a calculated one from the Open Quantum Materials Database"}, "values": {"band_gap_eV": 2.07, "gap_type": "indirect", "least_direct_gap_eV": 2.11}, "ground_state": {"method": "r²SCAN", "program": "dft", "energy_above_hull_meV_per_atom": 0, "band_gap_eV": 1.43, "magnetic_order": "antiferromagnetic"}, "run_times": {"this_property": ["HSE06 single point with band energies (40 atoms, 16 k-points, bands at 4 k-points, spin-polarised): 50 s on 16 vCPUs (Intel Xeon)."]}}